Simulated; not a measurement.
{"step": "CH2CCHC* → CH2C* + CHC*", "face": "Ni₂Al₃(10-11)", "about": "Part of a network of reactions for the thermal atomic layer deposition of Ni2Al3 on itself. The slab was cut from the crystal at rev-vdW-DF2's lattice (a = 4.023, c = 4.895 Å), and is 8.5 Å thick, with its lowest 56% of atoms held and Al outermost. In rev-vdW-DF2 it had the lowest surface energy of 27 endings of 9 low-index faces that aren't polar, each in its smallest cell, at chemical potentials midway between those of the film's equilibria with its two neighbouring solids. In rev-vdW-DF2's tests of this slab with Cl, CO and an adatom, a finer k-mesh than the energies' moved an energy of adsorption by up to 0.01 eV (0.9%), a wider cell (where the site was the same) by 0.01 eV (0.9%), and more held layers by 0.04 eV (2.9%), where the percentages are of those energies' mean size.", "method": "Plane-wave PAW DFT in our DFT code. rev-vdW-DF2 made the structures and vibrations, from starts that learned potentials proposed, and r²SCAN+rVV10, optB88-vdW and RPBE are single points on those structures. optB88-vdW is close kin to rev-vdW-DF2, so their agreement shows little, and RPBE has no dispersion, so it binds large fragments too weakly. A star marks what is adsorbed. Each fragment is alone in its cell on a clean face, where a film that grows is crowded and rough. Energies are electronic, with no zero-point energy unless they say so. The slab is Al60Ni30, with its lowest 50 atoms held, in a cell of 1.21 nm² by 25 Å, with a dipole correction. Its k-mesh is 2×2 shifted for structures and 3×3 for energies, which are extrapolated from a Gaussian smearing of 0.2 eV. Each energy had a search for lower electronic states. rev-vdW-DF2's also tested for a magnet, and the other methods have spin only where it found one. Wavenumbers are with the slab held still, so by the reduced mass the stretch of a bond to one of its atoms is too low, by up to about half where that atom is much the lighter. Reactants and products are each at their lowest found, and apart, from runs that aren't among those timed here. Atoms count as bonded within 1.22 times the sum of their covalent radii plus 0.1 Å, and hollows of different stacking aren't told apart.", "search": "The learned potential PET-MAD began 18 scans and 40 guesses with the bonds half made, and refined the lowest, which it also tried at 24 other places. Another learned potential climbed from 32 copies of the lowest tops. DFT tried 3 of the lowest paths, and a lower one may exist. Moves between sites and conformers are taken to be faster than the step. One calculator jumped between all these structures, which is the likely cause of any warning on its trajectory's energy.", "known_errors": ["Against 15 barriers of small molecules on Ru, Rh, Ir and NiAl, derived from measurements (three are those of functionals that match molecular beams, one of them RPBE), the mean absolute error was 0.41 eV (46% of the mean size) in rev-vdW-DF2, 0.50 (55%) in r²SCAN+rVV10, 0.35 (39%) in optB88-vdW and 0.16 (18%) in RPBE. On average rev-vdW-DF2 put the 7 from the gas 0.56 eV (77%) too low, the 5 splittings on the surface 0.29 eV (31%) too low and the 3 recombinations 0.28 eV (22%) too high. In rev-vdW-DF2, 29 differences between them of over 0.2 eV (0.87 on average) were 58% off, and 86% had the right sign. So rev-vdW-DF2 missed our pass mark (0.2 eV and 25%, with differences under 50% off and 85% right in sign). RPBE met it. Trends between faces are barely tested. No measured case had a halogen, a precursor or a large ligand, or was on Mo or a silicide.", "A random 162 steps were searched again on PET-MAD alone, about three times as hard and from another seed. In rev-vdW-DF2 its top was over 0.1 eV lower (about 14% of a typical barrier) in 24, and that much higher in 11. Only 10 of the lower ones were converged saddles that lead to the products, and those were at most 0.5 eV lower.", "As a test of the program alone, VASP made r²SCAN+rVV10 single points on the same structures for 1099 steps of smaller fragments without spin. Its barriers differed from our DFT code's by a mean 0.004 eV (0.6% of their mean size), and by at most 0.03."], "outcome": "The top is a saddle that was converged on DFT's forces, with a negative curvature along its mode. DFT relaxations from its two sides gave the structures before and after it. Those could stop at 0.05 eV/Å, so either may be a shelf and no true minimum.", "top_above_the_reactants_eV": {"rev-vdW-DF2": 1.65, "r²SCAN+rVV10": 1.66, "optB88-vdW": 1.66, "RPBE": 1.78, "range": "0.13 eV, 8% of their mean size (0.01 eV without RPBE)"}, "reaction_energy_eV": {"rev-vdW-DF2": 0.15, "r²SCAN+rVV10": 0.05, "optB88-vdW": 0.1, "RPBE": 0.19, "range": "0.14 eV, 114% of their mean size (0.10 eV without RPBE)", "signs": "agree"}, "rates": {"about": "By transition-state theory, at kT/h over the highest in free energy of the top and the two sides, with no tunnelling, diffusion or count of equivalent paths. Where two fragments meet, a constant is per site, and is to be multiplied by both coverages. The adsorbate's atoms vibrate harmonically on a rigid slab, with imaginary modes and those under 50 cm⁻¹ raised to that, which understates the entropy of what is loosely bound.", "°C": [200, 300, 400], "forward": {"rev-vdW-DF2_zero_point_change_to_the_top_eV": -0.09, "rev-vdW-DF2_prefactor_over_the_top_at_300_°C_per_s": "9.8e+12", "log10_rate_constant_per_s": {"rev-vdW-DF2": [-3.7, -0.7, 1.4], "r²SCAN+rVV10": [-3.9, -0.9, 1.3], "optB88-vdW": [-3.8, -0.8, 1.3], "RPBE": [-5.0, -1.8, 0.4], "range": [1.3, 1.1, 1.0], "range_without_RPBE": [0.2, 0.2, 0.1]}}, "backward": {"rev-vdW-DF2_zero_point_change_to_the_top_eV": -0.03, "rev-vdW-DF2_prefactor_over_the_top_at_300_°C_per_s": "9.0e+12", "log10_rate_constant_per_s": {"rev-vdW-DF2": [-2.8, 0.0, 2.0], "r²SCAN+rVV10": [-4.1, -1.0, 1.1], "optB88-vdW": [-3.5, -0.6, 1.5], "RPBE": [-3.7, -0.8, 1.3], "range": [1.3, 1.0, 0.9], "range_without_RPBE": [1.3, 1.0, 0.9]}}}, "in_rev-vdW-DF2": {"apart": {"CH2CCHC*": "C to 4 Al; C to 2 Al; C to 1 Al (×2)", "CH2C*": "C to 4 Al; C to 1 Al", "CHC*": "C to 3 Al; C to 2 Al"}, "along_the_path": {"before": {"eV_against_the_top_on_the_structures_mesh": -1.14, "parting_C2–C4_Å": 1.41, "bonded": "C to 3 Al and 1 Ni; C to 1 Al (×2); C to 2 Al"}, "top": {"eV_against_the_top_on_the_structures_mesh": 0.0, "parting_C2–C4_Å": 2.16, "bonded": "C to 4 Al and 1 Ni; C to 1 Al (×2); C to 4 Al"}, "after": {"eV_against_the_top_on_the_structures_mesh": -0.72, "parting_C2–C4_Å": 3.26, "bonded": "C to 4 Al and 1 Ni; C to 2 Al; C to 4 Al; C to 1 Al"}}, "at_the_top": {"bonds_to_the_slab_Å": {"C1–Al(s)": [1.95, 2.16, 2.28, 2.48], "C1–Ni(s)": [2.13], "C2–Al(s)": [1.94], "C4–Al(s)": [2.04, 2.09, 2.22, 2.23], "C5–Al(s)": [2.04]}, "own_bonds_Å": {"C1–C2": 1.43, "C2–H3": 1.09, "C4–C5": 1.49, "C5–H6": 1.1, "C5–H7": 1.1}, "bader_charge_e": -4.4, "bader_charges_e": {"C1": -1.62, "C2": -0.62, "H3": 0.06, "C4": -1.67, "C5": -0.54, "H6": -0.0, "H7": -0.0}, "work_function_eV": {"clean": 3.87, "with_it": 3.94}, "d_band_centre_of_the_bonded_atoms_when_clean_eV": -2.26, "largest_move_of_a_slab_atom_Å": 0.5, "wavenumbers_cm-1": "251i 190 223 282 330 346 382 416 484 560 638 732 803 1010 1034 1045 1125 1410 2927 2993 3032", "structure_Å": "C1 0.00 0.00 0.84; C2 0.81 -0.84 1.66; H3 0.66 -1.01 2.73; C4 0.79 -2.88 0.93; C5 0.28 -3.81 1.97; H6 1.01 -4.35 2.60; H7 -0.59 -3.48 2.55; Ni(s) 0.24 -0.11 -1.28; Al(s) -0.70 -1.95 -0.11; Al(s) -1.62 0.85 0.16; Al(s) 2.09 -1.19 0.23; Al(s) 1.17 1.65 0.08; Al(s) 2.36 -3.82 -0.09; Al(s) -0.24 -4.70 0.21"}}, "run_times": ["a search for a fragment's poses with the learned potential PET-MAD (97 atoms): 808 s on 16 vCPUs (Intel Xeon).", "a search for a step's saddles with the learned potential PET-MAD (97 atoms): 1,174 s on 16 vCPUs (AMD EPYC).", "rev-vdW-DF2 search for a saddle and its ends in our DFT code, with the learned potential PET-MAD choosing the steps, 2 runs (97 atoms): 377 to 620 s each on 16 vCPUs (AMD EPYC).", "rev-vdW-DF2 relaxation of a slab in our DFT code (90 atoms): 31 s on 16 vCPUs (AMD EPYC).", "rev-vdW-DF2 single point on a slab in our DFT code, with a search for lower electronic states, 3 runs (90 to 97 atoms): 43 to 650 s each on 16 vCPUs (AMD EPYC, Intel Xeon).", "r²SCAN+rVV10 single point on a slab in our DFT code, with a search for lower electronic states, 2 runs (90 to 97 atoms): 116 to 135 s each on 16 vCPUs (AMD EPYC).", "optB88-vdW single point on a slab in our DFT code, with a search for lower electronic states, 2 runs (90 to 97 atoms): 32 to 120 s each on 16 vCPUs (AMD EPYC, Intel Xeon).", "RPBE single point on a slab in our DFT code, with a search for lower electronic states, 2 runs (90 to 97 atoms): 36 to 42 s each on 16 vCPUs (AMD EPYC).", "searches for saddles and their ends with a learned potential, and not DFT (97 atoms): 22 s on one shared H100.", "rev-vdW-DF2 force constants of an adsorbate by finite differences in our DFT code, 2 runs (97 atoms): 445 to 725 s each on 16 vCPUs (Intel Xeon)."]}